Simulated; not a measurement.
{"material": "amorphous Hf₅₅Si₃₇Zr₈ oxide", "family": "amorphous high-κ oxides", "design": {"base": "Hf", "second": "Zr", "second_percent": 8, "third": "Si", "third_percent": 37, "fourth": null, "fourth_percent": 0, "nitrogen": 0}, "nominal_atomic_percent": {"Hf": 18.33, "O": 66.67, "Si": 12.33, "Zr": 2.67}, "method": "One cell of this glass, which learned potentials quenched from the melt and DFT then relaxed. One cell's values scatter about the glass's. Springs kept the hot anions from pairing. So fast a quench leaves more disorder than a real glass has, and the composition may really crystallise or unmix. VASP then calculated the cells in r²SCAN+rVV10 at one k-point, without spin. A cell counts as relaxed if no force is over 0.15 eV/Å. A learned potential proposes how the ions follow a strain or a field, and directions in which it slides are pinned. That can leave one cell's modulus a fifth too high. The moduli are Voigt's averages, an upper bound. Neighbours are counted within 1.32 times the cation's usual distance to its three nearest anions, and their means are over the cations. The mean bond length averages each kind of bond's median. The formation energy is from the elements' crystals and molecules, whose runs had their own cutoff and k-meshes, with no correction. The electrons' responses are plain r²SCAN's. The spectrum is of independent electrons on a finer mesh, with the empty bands raised by HSE06's shift. Tauc's line is fitted where α is 30,000 to 200,000 per cm, and no gap is given where it ends well below the cells' lowest transitions. The index is at 633 nm, from ε∞ in a finite field, with that spectrum's dispersion.", "check_against_measurements": {"summary": "Against measurements on dense films and bulk glasses of oxides and oxynitrides, this method's mean error, and its root-mean-square error in a change, were: density 1% low and 5% (45 cases); Young's modulus 18% low and 21% (29 cases); index 1% high and 3% (34 cases); dielectric constant κ 3% low and 37% (76 cases); Tauc gap 13% low and 23% (31 cases, and 1 with no value). Over amorphous materials of all sorts, they were 1% high and 2% for 50 bond lengths, and 1% high and 13% for 53 coordination numbers. No formation energy or thermal conductivity was compared.", "properties": {"density": {"bar": "met", "least_change_taken_as_resolved": "12%"}, "Young's modulus": {"bar": "missed, with an error in a change of 21% (23% among films), against a bar of 11% and 64% for predicting no change", "least_change_taken_as_resolved": "26%"}, "refractive index": {"bar": "missed, with an error in a change of 4.1% among films, against a bar of 3.5% and 19% for predicting no change", "least_change_taken_as_resolved": "7%"}, "dielectric constant κ": {"bar": "missed, with an error in a change of 37% (45% among films), against a bar of 15% and 90% for predicting no change", "least_change_taken_as_resolved": "57%"}, "Tauc gap": {"bar": "missed, with an error in a change of 23%, against a bar of 9% and 39% for predicting no change", "least_change_taken_as_resolved": "26%"}, "mean bond length": {"bar": "missed, with an error in a change of 2.7% among films, against a bar of 2% and 22% for predicting no change", "least_change_taken_as_resolved": "4%"}, "mean coordination number": {"bar": "missed, with an error in a change of 13% (15% among films), against a bar of 10% and 69% for predicting no change", "least_change_taken_as_resolved": "17%"}}}, "atoms_in_the_cell": {"Hf": 18, "O": 66, "Si": 12, "Zr": 3}, "density_g_per_cm3": 6.077, "youngs_modulus_gpa": 87.599, "mean_coordination": 5.242, "mean_bond_length_angstrom": 1.947, "formation_energy_ev_per_atom": -3.408, "static_dielectric_constant": 10.439, "refractive_index": 1.839, "tauc_gap_ev": 5.822, "bulk_modulus_gpa": 75.593, "shear_modulus_gpa": 33.515, "electronic_dielectric_constant": 3.302, "hse06_gap_between_levels_at_gamma_ev": 5.838, "failures": [], "structure_from_the_learned_potential": {"cubic_cell_side_angstrom": 11.061, "positions_angstrom": {"Hf": [[10.362, 0.525, 5.425], [10.665, 6.028, 1.124], [1.323, 3.909, 6.236], [10.346, 8.045, 3.836], [9.476, 5.44, 6.92], [10.848, 0.203, 9.551], [1.048, 3.732, 9.387], [0.361, 8.056, 9.431], [10.427, 2.695, 0.864], [4.141, 7.862, 1.84], [4.119, 5.669, 7.257], [5.457, 10.957, 9.483], [1.358, 10.302, 1.483], [3.274, 0.136, 4.314], [9.177, 10.651, 1.913], [9.197, 4.888, 3.915], [2.293, 0.562, 7.557], [2.08, 6.204, 4.165]], "O": [[5.784, 3.82, 4.295], [2.083, 10.273, 5.908], [0.17, 4.729, 7.793], [10.6, 0.497, 0.707], [3.573, 3.789, 6.369], [6.058, 8.194, 2.57], [5.482, 1.106, 4.224], [7.442, 7.089, 0.904], [0.687, 9.64, 10.506], [9.787, 0.5, 3.609], [0.587, 6.587, 2.827], [9.202, 6.731, 2.573], [1.276, 7.993, 4.812], [9.734, 6.682, 5.167], [9.804, 9.515, 8.953], [1.614, 10.86, 3.354], [3.6, 10.153, 8.258], [8.483, 2.195, 0.846], [5.288, 5.999, 5.664], [6.341, 2.764, 7.202], [7.314, 0.308, 2.53], [0.73, 2.392, 2.305], [2.833, 0.485, 0.815], [6.954, 3.099, 9.802], [8.367, 9.515, 0.475], [0.23, 0.352, 7.502], [3.704, 6.639, 3.259], [8.126, 8.932, 6.963], [8.31, 3.141, 3.702], [5.545, 4.904, 8.375], [9.989, 4.367, 2.098], [10.924, 4.441, 10.908], [4.932, 9.1, 10.059], [2.247, 2.896, 10.772], [1.734, 2.616, 7.776], [10.678, 9.29, 2.225], [4.143, 1.39, 9.631], [3.858, 6.514, 0.358], [7.804, 5.029, 5.587], [6.673, 0.677, 10.781], [7.685, 8.036, 9.445], [2.189, 5.811, 6.143], [4.349, 7.579, 7.796], [6.033, 2.78, 1.238], [1.007, 8.5, 7.542], [8.559, 0.408, 6.217], [10.67, 2.213, 9.83], [0.849, 2.031, 5.087], [2.665, 5.298, 9.189], [1.703, 4.187, 4.078], [4.297, 9.824, 3.269], [8.247, 8.804, 3.315], [10.629, 9.562, 5.426], [3.081, 2.039, 3.683], [8.213, 4.544, 8.121], [6.619, 10.894, 7.942], [3.721, 1.024, 6.216], [2.452, 8.709, 1.514], [1.76, 0.642, 9.553], [9.776, 7.145, 8.089], [9.807, 7.37, 10.847], [10.416, 4.256, 5.445], [6.393, 9.964, 5.51], [1.149, 6.62, 10.873], [7.068, 6.023, 3.458], [2.592, 7.939, 9.561]], "Si": [[7.553, 7.382, 2.551], [6.771, 3.847, 8.37], [2.83, 1.416, 10.584], [3.896, 8.672, 8.857], [8.776, 8.416, 8.307], [7.017, 2.218, 0.076], [7.433, 10.384, 6.658], [1.563, 2.582, 3.642], [1.028, 9.035, 6.044], [2.699, 6.456, 10.337], [8.28, 8.032, 10.959], [6.405, 5.273, 4.795]], "Zr": [[6.728, 2.276, 3.016], [4.985, 2.541, 5.797], [6.281, 10.03, 3.593]]}}, "structure_relaxed_by_dft": {"cubic_cell_side_angstrom": 11.006, "positions_angstrom": {"Hf": [[10.276, 0.561, 5.398], [10.597, 5.993, 1.102], [1.351, 3.917, 6.19], [10.299, 8.026, 3.793], [9.447, 5.419, 6.877], [10.767, 0.199, 9.485], [0.995, 3.712, 9.313], [0.34, 7.996, 9.373], [10.394, 2.687, 0.855], [4.144, 7.862, 1.741], [4.112, 5.648, 7.252], [5.389, 10.901, 9.485], [1.347, 10.259, 1.462], [3.283, 0.128, 4.297], [9.116, 10.674, 1.866], [9.161, 4.869, 3.898], [2.282, 0.563, 7.524], [2.112, 6.202, 4.105]], "O": [[5.747, 3.808, 4.305], [2.105, 10.212, 5.886], [0.215, 4.772, 7.738], [10.591, 0.508, 0.677], [3.566, 3.764, 6.398], [6.029, 8.158, 2.546], [5.463, 1.082, 4.243], [7.389, 7.029, 0.89], [0.672, 9.587, 10.429], [9.763, 0.533, 3.559], [0.588, 6.545, 2.794], [9.159, 6.701, 2.54], [1.275, 7.963, 4.766], [9.706, 6.641, 5.127], [9.715, 9.483, 8.891], [1.626, 10.809, 3.334], [3.6, 10.098, 8.268], [8.461, 2.08, 0.878], [5.24, 6.019, 5.624], [6.374, 2.675, 7.187], [7.262, 0.306, 2.545], [0.781, 2.382, 2.262], [2.853, 0.48, 0.792], [6.97, 3.061, 9.78], [8.295, 9.473, 0.483], [0.211, 0.347, 7.433], [3.717, 6.635, 3.172], [8.065, 8.858, 6.878], [8.276, 3.113, 3.725], [5.573, 4.846, 8.298], [9.942, 4.326, 2.088], [10.797, 4.42, 10.819], [4.843, 9.059, 10.159], [2.185, 2.906, 10.732], [1.695, 2.601, 7.72], [10.603, 9.277, 2.195], [4.104, 1.431, 9.535], [3.861, 6.455, 0.313], [7.761, 5.029, 5.583], [6.57, 0.673, 10.802], [7.605, 7.999, 9.383], [2.229, 5.812, 6.091], [4.406, 7.533, 7.858], [6.026, 2.826, 1.266], [0.981, 8.464, 7.494], [8.442, 0.379, 6.129], [10.582, 2.207, 9.75], [0.865, 2.026, 5.05], [2.676, 5.255, 9.084], [1.72, 4.186, 4.042], [4.286, 9.786, 3.196], [8.195, 8.74, 3.348], [10.575, 9.548, 5.365], [3.111, 2.041, 3.686], [8.245, 4.464, 8.091], [6.631, 10.786, 8.002], [3.718, 1.015, 6.214], [2.41, 8.643, 1.472], [1.728, 0.657, 9.507], [9.711, 7.111, 8.053], [9.745, 7.345, 10.786], [10.371, 4.215, 5.421], [6.219, 9.891, 5.555], [1.136, 6.529, 10.797], [7.043, 5.98, 3.436], [2.541, 7.883, 9.505]], "Si": [[7.513, 7.34, 2.538], [6.795, 3.783, 8.333], [2.806, 1.439, 10.525], [3.879, 8.622, 8.886], [8.7, 8.378, 8.245], [6.985, 2.202, 0.118], [7.334, 10.307, 6.636], [1.59, 2.579, 3.614], [1.017, 9.004, 5.997], [2.687, 6.387, 10.256], [8.209, 7.991, 10.895], [6.364, 5.27, 4.783]], "Zr": [[6.685, 2.266, 3.041], [4.978, 2.521, 5.809], [6.255, 9.953, 3.614]]}}, "run_times": ["melt and quench on the learned potential PET-MAD-S 1.6 (with VASP's single points, to correct its pressure), 6 runs (99 to 102 atoms): 5,287 to 9,009 s each on 4 vCPUs (AMD EPYC).", "r²SCAN+rVV10 relaxation in VASP, 6 runs (99 to 102 atoms): 302 to 764 s each on 16 vCPUs (AMD EPYC, Intel Xeon).", "r²SCAN response to a field in VASP, 4 runs (99 to 102 atoms): 1,012 to 2,454 s each on 16 vCPUs (AMD EPYC, Intel Xeon).", "r²SCAN+rVV10 force constants in VASP, 4 runs (99 to 102 atoms): 534 to 1,002 s each on 16 vCPUs (AMD EPYC, Intel Xeon).", "r²SCAN+rVV10 elastic constants in VASP, 6 runs (99 to 102 atoms): 748 to 1,523 s each on 16 vCPUs (AMD EPYC, Intel Xeon).", "HSE06 levels in VASP, 4 runs (99 to 102 atoms): 200 to 247 s each on 16 vCPUs (AMD EPYC, Intel Xeon).", "r²SCAN optical spectrum in VASP, 4 runs (99 to 102 atoms): 542 to 1,145 s each on 16 vCPUs (AMD EPYC, Intel Xeon)."]}